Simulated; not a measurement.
{"material": "amorphous SiO₂/largely crystalline HfO₂ with an oxide layer of 50% Ca and 50% Ce, at 10.9×10¹⁴ cations/cm²", "family": "thinner and thicker dipole layers between amorphous silica and largely crystalline hafnia", "design": {"dopant": "Ca", "codopant": "Ce", "share": 50, "cations": 12}, "added_cations_1e14_per_cm2": {"Ca": 5.44, "Ce": 5.44}, "method": "Learned potentials made this structure. NEP89 quenched the two films, and PET-MAD relaxed them, and then, with every mass set to 25 u, melted the middle of the stack at 5000 K, held it at 3200 K for 4.5 ps, cooled it to 1400 K in 9 ps and then to 100 K, and relaxed it. r²SCAN at 500 eV (PAW, Γ point, dipole correction) then relaxed it for up to 12 steps, towards 0.12 eV/Å. Atoms tagged 0 stayed where the potentials put them, and those tagged 2 moved as one body. The undoped stacks' and crystalline oxides' values were calculated beforehand in the DFT code, with the same PAW files. A threshold shift is the vacuum step of a blank, which is the same stack with a layer of HfO₂, less this stack's. The blank's layer has as many cations as this one. What HSE06 adds to the blank is taken from a blank with eight. No cell was tested for whether bonds still join the silica to the hafnia.", "check_against_measurements": "At this dose the method failed its check. With La, Al and Y, mean shifts from the blank were 0.37 V off, where predicting no shift gives 0.29, though the three came out in the measured order. From the stack with no layer, which wasn't the check's zero, they were 0.20 V off. The measured values were interpolated or scaled from other doses, and the other elements and quantities are unchecked at this one. No measured shift was compared for Ca. No measured shift was compared for Ce.", "limits": "There is no silicon channel, gate metal or fixed charge, and the layer was put at the interface by hand. The potentials have no explicit long-range electrostatics. PET-MAD's energies favour large dipoles more than r²SCAN's do, so it probably exaggerates differences between layers. The slab's free faces can set its gap. The melt's height is fixed by an assumed volume for each oxide, which the added thickness mostly repeats.", "note": "This is one small glass. Its step scatters from glass to glass by 0.6 to 1.2 V, depending on the layer, so only the mean of many is a prediction. A state's shares are as the DFT code divides it among the atoms, and another division would give other shares.", "zero_of_the_shifts": "The blank only adds HfO₂ to HfO₂, which should shift nothing, yet its vacuum step lies 0.41 ± 0.05 V from that of the stack with no layer, for an unknown cause. So the zero of these shifts is unsure by about that much, and those from the blank were mostly more negative than the measured ones.", "threshold_shift_of_all_cells_V": {"mean": -0.842, "standard_error": 0.06, "cells": 122, "mean_from_the_stack_with_no_layer": -0.416}, "r2SCAN": {"vacuum_step_hafnia_less_silica_eV": -0.979, "slab_gap_eV": 1.465, "highest_filled_state_shares": {"O": 0.96, "Si": 0.0, "Hf": 0.04, "Ca": 0.0, "Ce": 0.0}, "lowest_empty_state_shares": {"O": 0.05, "Si": 0.0, "Hf": 0.01, "Ca": 0.0, "Ce": 0.95}, "threshold_shift_V": -0.799, "largest_force_left_eV_per_angstrom": 0.108, "dopants": {"Ca": {"effective_coordination_number": 4.78, "oxygen_bond_angstrom": 2.317, "share_of_its_oxygens_on_Si": 0.42, "share_of_its_oxygens_on_Hf": 0.42}, "Ce": {"effective_coordination_number": 5.43, "oxygen_bond_angstrom": 2.273, "share_of_its_oxygens_on_Si": 0.13, "share_of_its_oxygens_on_Hf": 0.65}}, "Si_O_Si_bridges": 44, "oxygens_on_one_Si": 9, "O_O_bonds": 0}, "structure_from_the_learned_potentials": {"cell_angstrom": [10.5, 10.5, 30.0], "elements": "O O O Si O O Si Si O O O O O O Si O O Si Si O O O Si O O Si Si Si Si O O O Si Si O O O O O O O O O Si O Si O O O O O O Si Si Si O Si O Si O Si O O Si O Si Si O O O O O O O Hf O O O Hf O O O Hf O O O O Hf Hf Hf O Hf Hf Hf O Hf Hf O Hf O Hf Hf O O O Hf Hf O O O O O Hf O O O Hf O O O Hf Hf O Hf O Hf Hf O O O O O O O O O Hf O O O O O O O O O Ca O O Ca Ce O Ca Ca Ca O O O O O O O Ce Ce O O O O Ce O Ca O Ce Ce", "tags": "001010111011001110000110000011110101011110001100110011000111111100001100212122211211121222112121112111212212211112122212222121111112221122221212111111111111111111111111111111", "positions_angstrom": [[1.993, 1.491, 8.744], [4.124, 2.274, 7.347], [5.801, 6.511, 13.988], [9.264, 4.665, 5.823], [8.712, 9.998, 13.268], [5.684, 2.677, 5.316], [4.869, 9.684, 9.355], [3.579, 3.555, 11.154], [8.74, 9.488, 10.366], [8.797, 4.752, 7.377], [8.745, 9.044, 16.432], [1.002, 5.695, 9.461], [2.145, 7.383, 7.807], [10.11, 0.345, 8.499], [6.265, 4.494, 10.652], [7.059, 8.423, 12.027], [3.437, 3.564, 9.562], [0.971, 0.713, 7.736], [4.201, 2.12, 5.741], [4.209, 0.537, 5.379], [8.827, 8.846, 5.832], [4.754, 4.643, 11.488], [8.636, 0.041, 9.115], [0.707, 1.694, 6.454], [6.186, 9.282, 5.812], [2.077, 8.446, 6.574], [9.853, 7.606, 6.142], [4.667, 9.713, 6.2], [6.586, 1.48, 10.702], [6.748, 1.329, 12.279], [8.173, 1.752, 16.151], [6.736, 4.742, 9.068], [0.854, 7.152, 8.772], [9.17, 3.628, 11.126], [7.365, 2.613, 7.446], [5.866, 2.861, 10.32], [4.688, 10.034, 7.788], [3.53, 9.654, 10.298], [3.483, 2.247, 12.029], [0.786, 8.292, 9.912], [1.918, 9.137, 12.217], [10.065, 7.369, 7.768], [2.804, 2.816, 5.168], [7.881, 3.848, 8.364], [5.698, 0.325, 10.062], [7.524, 3.289, 15.995], [1.689, 9.894, 7.179], [1.978, 3.761, 7.445], [10.023, 5.018, 11.496], [6.523, 6.16, 11.091], [3.549, 8.567, 5.899], [7.71, 10.076, 7.836], [3.537, 9.3, 11.899], [1.031, 5.355, 11.04], [2.926, 2.761, 8.314], [8.186, 3.61, 5.149], [1.425, 3.113, 6.06], [5.671, 8.278, 9.641], [8.569, 9.111, 11.955], [7.802, 0.247, 18.585], [5.922, 7.636, 11.117], [9.872, 2.546, 12.074], [7.99, 1.308, 9.876], [0.882, 8.132, 11.51], [9.304, 6.249, 5.406], [7.235, 2.443, 5.824], [7.643, 9.903, 6.225], [7.726, 0.898, 5.533], [9.045, 3.518, 9.511], [2.735, 3.245, 19.162], [0.268, 4.088, 5.489], [0.856, 7.983, 5.591], [8.234, 4.842, 24.798], [9.862, 4.928, 21.179], [1.69, 3.089, 24.422], [6.842, 1.058, 21.223], [8.232, 1.342, 24.794], [0.218, 10.09, 23.037], [9.605, 8.339, 23.323], [0.038, 3.88, 18.55], [4.36, 1.735, 21.243], [0.216, 3.091, 23.035], [4.419, 6.998, 17.157], [7.951, 3.203, 20.098], [10.072, 6.456, 19.028], [2.941, 10.097, 22.839], [4.699, 6.953, 19.252], [1.69, 10.09, 24.424], [1.691, 6.588, 24.418], [6.941, 6.589, 24.426], [3.84, 1.465, 17.25], [0.67, 9.859, 20.691], [4.357, 8.342, 23.32], [8.127, 10.349, 20.569], [2.985, 8.342, 24.79], [3.754, 1.532, 19.396], [6.131, 6.904, 20.79], [5.097, 4.894, 20.988], [6.937, 3.089, 24.423], [9.898, 8.331, 21.295], [3.606, 5.008, 19.421], [0.54, 6.581, 20.788], [0.542, 1.341, 24.85], [4.404, 4.921, 17.316], [2.985, 4.839, 24.788], [9.604, 1.34, 23.323], [6.205, 2.856, 20.917], [5.793, 8.344, 24.851], [5.466, 3.089, 23.032], [10.144, 6.599, 16.494], [7.314, 8.505, 20.244], [2.062, 5.291, 20.635], [3.697, 3.312, 16.184], [2.943, 6.591, 22.834], [1.877, 8.177, 20.453], [5.469, 6.592, 23.036], [4.352, 1.339, 23.323], [0.544, 4.843, 24.848], [3.058, 1.648, 14.873], [8.192, 10.09, 22.839], [6.94, 10.09, 24.422], [9.602, 4.84, 23.323], [8.235, 8.34, 24.796], [8.723, 4.606, 19.106], [0.544, 8.337, 24.849], [3.643, 8.891, 19.647], [0.863, 5.261, 17.359], [4.942, 10.35, 19.098], [2.1, 4.276, 11.602], [9.895, 0.984, 21.119], [5.518, 2.605, 19.036], [8.191, 6.59, 22.84], [0.219, 6.589, 23.029], [5.792, 4.84, 24.847], [3.717, 4.218, 14.331], [1.729, 6.878, 14.523], [4.356, 4.84, 23.318], [5.791, 1.339, 24.849], [2.938, 3.086, 22.835], [2.983, 1.342, 24.798], [4.73, 8.312, 21.265], [8.188, 3.094, 22.838], [7.374, 6.106, 19.401], [5.471, 10.091, 23.03], [5.884, 2.876, 15.954], [1.778, 3.936, 16.199], [9.773, 0.441, 17.223], [4.427, 7.833, 11.87], [4.16, 7.858, 15.331], [0.915, 3.27, 20.7], [10.372, 8.063, 14.996], [2.428, 6.174, 18.112], [1.781, 2.807, 13.46], [4.966, 1.609, 13.583], [8.466, 1.685, 13.61], [2.306, 0.143, 19.776], [6.374, 7.562, 16.973], [10.017, 9.637, 19.107], [5.563, 10.321, 15.647], [7.977, 3.788, 14.543], [9.901, 8.096, 12.161], [8.406, 7.335, 14.376], [8.428, 7.896, 18.215], [6.186, 0.974, 17.445], [3.396, 8.7, 17.649], [4.116, 10.07, 13.155], [1.038, 9.888, 15.788], [1.563, 6.682, 11.801], [6.609, 8.357, 14.897], [7.633, 4.036, 11.592], [7.701, 5.564, 13.282], [7.956, 4.194, 17.262], [3.189, 10.122, 15.729], [3.622, 6.274, 13.746]]}, "structure_after_r2SCAN": {"cell_angstrom": [10.5, 10.5, 30.0], "elements": "O O O Si O O Si Si O O O O O O Si O O Si Si O O O Si O O Si Si Si Si O O O Si Si O O O O O O O O O Si O Si O O O O O O Si Si Si O Si O Si O Si O O Si O Si Si O O O O O O O Hf O O O Hf O O O Hf O O O O Hf Hf Hf O Hf Hf Hf O Hf Hf O Hf O Hf Hf O O O Hf Hf O O O O O Hf O O O Hf O O O Hf Hf O Hf O Hf Hf O O O O O O O O O Hf O O O O O O O O O Ca O O Ca Ce O Ca Ca Ca O O O O O O O Ce Ce O O O O Ce O Ca O Ce Ce", "tags": "001010111011001110000110000011110101011110001100110011000111111100001100212122211211121222112121112111212212211112122212222121111112221122221212111111111111111111111111111111", "positions_angstrom": [[1.993, 1.491, 8.744], [4.124, 2.274, 7.347], [5.275, 6.364, 14.081], [9.264, 4.665, 5.823], [8.654, 9.977, 13.157], [5.684, 2.677, 5.316], [4.834, 9.634, 9.336], [3.557, 3.476, 11.148], [8.746, 9.389, 10.307], [8.797, 4.752, 7.377], [8.091, 8.798, 16.426], [0.99, 5.668, 9.402], [2.145, 7.383, 7.807], [10.11, 0.345, 8.499], [6.235, 4.418, 10.63], [6.936, 8.429, 11.884], [3.474, 3.558, 9.552], [0.971, 0.713, 7.736], [4.201, 2.12, 5.741], [4.209, 0.537, 5.379], [8.827, 8.846, 5.832], [4.77, 4.476, 11.562], [8.638, 0.01, 9.12], [0.707, 1.694, 6.454], [6.186, 9.282, 5.812], [2.077, 8.446, 6.574], [9.853, 7.606, 6.142], [4.667, 9.713, 6.2], [6.541, 1.412, 10.714], [6.566, 1.318, 12.306], [7.481, 1.609, 16.249], [6.731, 4.737, 9.066], [0.854, 7.152, 8.772], [9.111, 3.605, 11.132], [7.365, 2.613, 7.446], [5.895, 2.796, 10.232], [4.688, 10.034, 7.788], [3.484, 9.626, 10.275], [3.386, 2.135, 11.959], [0.759, 8.257, 9.942], [1.878, 9.054, 12.226], [10.065, 7.369, 7.768], [2.804, 2.816, 5.168], [7.881, 3.848, 8.364], [5.709, 0.221, 10.065], [6.811, 3.102, 15.96], [1.689, 9.894, 7.179], [1.978, 3.761, 7.445], [10.016, 4.954, 11.445], [6.409, 6.091, 11.095], [3.549, 8.567, 5.899], [7.71, 10.076, 7.836], [3.496, 9.19, 11.852], [0.998, 5.293, 10.961], [2.926, 2.761, 8.314], [8.186, 3.61, 5.149], [1.425, 3.113, 6.06], [5.563, 8.182, 9.559], [8.47, 9.039, 11.885], [7.002, -0.139, 18.527], [5.822, 7.566, 11.041], [9.779, 2.518, 12.111], [7.996, 1.226, 9.974], [0.794, 8.074, 11.54], [9.304, 6.249, 5.406], [7.235, 2.443, 5.824], [7.643, 9.903, 6.225], [7.726, 0.898, 5.533], [9.009, 3.467, 9.518], [1.849, 3.12, 19.062], [0.268, 4.088, 5.489], [0.856, 7.983, 5.591], [7.34, 4.732, 24.719], [8.991, 4.825, 21.077], [0.795, 2.979, 24.343], [5.945, 0.944, 21.082], [7.337, 1.232, 24.714], [-0.676, 9.98, 22.957], [8.71, 8.229, 23.244], [-0.835, 3.694, 18.496], [3.476, 1.637, 21.156], [-0.678, 2.981, 22.955], [3.7, 6.848, 17.116], [7.037, 3.094, 19.968], [9.26, 6.346, 18.869], [2.047, 9.987, 22.759], [3.891, 6.81, 19.185], [0.796, 9.98, 24.345], [0.796, 6.478, 24.338], [6.047, 6.479, 24.346], [3.031, 1.323, 17.163], [-0.15, 9.738, 20.666], [3.462, 8.232, 23.241], [7.274, 10.24, 20.578], [2.09, 8.232, 24.711], [2.869, 1.409, 19.313], [5.275, 6.776, 20.77], [4.234, 4.772, 20.934], [6.043, 2.979, 24.343], [9.023, 8.217, 21.198], [2.78, 4.851, 19.328], [-0.323, 6.468, 20.684], [-0.353, 1.23, 24.771], [3.663, 4.781, 17.201], [2.09, 4.729, 24.709], [8.71, 1.23, 23.243], [5.32, 2.77, 20.862], [4.899, 8.233, 24.771], [4.572, 2.978, 22.953], [9.6, 6.186, 16.118], [6.434, 8.394, 20.297], [1.204, 5.188, 20.494], [3.002, 3.157, 16.071], [2.049, 6.481, 22.755], [1.031, 8.051, 20.389], [4.574, 6.481, 22.956], [3.457, 1.229, 23.243], [-0.351, 4.732, 24.769], [2.591, 1.474, 14.692], [7.298, 9.98, 22.76], [6.045, 9.98, 24.343], [8.708, 4.73, 23.244], [7.34, 8.23, 24.717], [7.88, 4.495, 19.026], [-0.351, 8.227, 24.77], [2.788, 8.748, 19.564], [0.125, 4.984, 17.286], [4.085, 10.241, 19.032], [2.073, 4.227, 11.519], [9.024, 0.869, 21.052], [4.6, 2.553, 18.971], [7.297, 6.48, 22.761], [-0.676, 6.479, 22.949], [4.898, 4.73, 24.768], [3.021, 4.182, 14.276], [1.235, 6.993, 14.39], [3.461, 4.73, 23.239], [4.896, 1.229, 24.77], [2.043, 2.975, 22.756], [2.089, 1.231, 24.719], [3.846, 8.184, 21.186], [7.294, 2.983, 22.759], [6.573, 6.033, 19.398], [4.576, 9.981, 22.95], [5.18, 2.692, 15.872], [1.073, 3.668, 16.161], [9.076, 0.246, 17.172], [4.32, 7.708, 11.79], [3.6, 7.778, 15.282], [0.048, 3.155, 20.631], [9.8, 7.916, 14.931], [1.674, 6.004, 17.97], [1.462, 2.586, 13.122], [4.738, 1.467, 13.651], [8.292, 1.628, 13.591], [1.459, 0.005, 19.699], [5.662, 7.468, 17.001], [9.287, 9.511, 19.042], [4.938, 10.192, 15.768], [7.318, 3.533, 14.504], [9.801, 8.007, 12.164], [7.809, 7.348, 14.224], [7.589, 7.871, 18.309], [5.438, 0.888, 17.53], [2.632, 8.539, 17.554], [4.142, 9.889, 13.118], [0.414, 9.809, 15.747], [1.493, 6.614, 11.764], [5.98, 8.259, 14.929], [7.592, 4.018, 11.604], [7.153, 5.409, 13.383], [7.132, 4.127, 17.168], [2.556, 10.001, 15.688], [3.119, 6.219, 13.694]]}, "run_times": ["melt and quench of 2 cells with the learned potential PET-MAD, 64 runs (174 atoms): 2,897 to 6,172 s each on 4 vCPUs (AMD EPYC, Intel Xeon).", "r²SCAN relaxation, 128 runs (174 atoms): 492 to 6,508 s each on 16 vCPUs (AMD EPYC, Intel Xeon).", "HSE06 single point, 3 runs (174 atoms): 1,021 to 1,399 s each on 16 vCPUs (Intel Xeon)."]}